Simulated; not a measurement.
{"material": "amorphous Hf₈₇Zr₁₃ oxynitride with 6% N", "nominal_atomic_percent": {"Hf": 29.57, "N": 3.96, "O": 62.05, "Zr": 4.42}, "how_its_cells_were_made": "The learned potential PET-MAD-S 1.6 cooled 6 melts of about 100 atoms (starting temperature 4200 to 4500 K) at 94 to 280 K/ps, with its pressure corrected to DFT's, to 45% of their starting temperature, and then to 300 K in a few ps. VASP, in r²SCAN+rVV10 without spin, then relaxed each glass's atoms and volume at 0 K. Springs kept the hot anions from pairing. So fast a quench leaves more disorder than a real glass has, and the composition may really crystallise or unmix.", "cell": "Number 5 of 6. One cell's values scatter about the glass's.", "atoms_in_the_cell": {"Hf": 30, "N": 4, "O": 62, "Zr": 4}, "structure": {"method": "A learned potential's quench, last relaxed in r²SCAN+rVV10 by our DFT code.", "cubic_cell_side_angstrom": 10.8, "positions_angstrom": {"Hf": [[1.24, 4.73, 1.45], [0.91, 6.39, 9.26], [10.21, 6.05, 5.11], [4.87, 0.84, 9.56], [6.68, 2.32, 1.23], [2.72, 5.23, 6.82], [6.84, 4.0, 4.05], [7.15, 7.73, 4.75], [2.9, 9.01, 8.44], [2.97, 3.62, 4.05], [4.02, 6.76, 3.75], [7.37, 5.25, 7.72], [8.89, 8.42, 7.37], [1.5, 1.68, 10.31], [6.07, 9.44, 1.9], [3.52, 7.28, 0.51], [1.68, 8.25, 5.75], [6.42, 6.18, 1.57], [7.88, 0.4, 3.96], [10.78, 0.17, 6.06], [9.93, 3.14, 3.68], [8.87, 0.46, 9.04], [4.74, 0.99, 3.96], [9.49, 8.68, 2.78], [0.68, 9.56, 0.42], [9.28, 3.94, 10.66], [8.69, 7.25, 10.38], [10.41, 3.36, 7.58], [6.25, 8.79, 9.15], [5.18, 9.48, 6.13]], "N": [[9.46, 10.34, 7.36], [4.89, 7.61, 2.06], [2.34, 5.7, 10.65], [6.89, 8.8, 6.94]], "O": [[4.95, 5.6, 0.28], [10.3, 3.99, 5.68], [5.04, 2.43, 0.02], [9.94, 7.33, 8.79], [2.26, 8.63, 1.44], [1.86, 0.4, 1.02], [6.23, 9.8, 4.23], [7.23, 6.95, 8.77], [3.55, 8.45, 6.58], [4.8, 9.96, 8.17], [10.34, 6.98, 3.41], [6.54, 4.12, 1.92], [4.19, 10.24, 2.71], [6.52, 3.78, 8.62], [10.56, 5.62, 0.05], [8.27, 9.28, 9.4], [8.19, 2.21, 10.78], [2.8, 1.55, 3.63], [10.2, 3.56, 1.61], [6.82, 0.73, 8.8], [0.14, 9.97, 2.36], [10.49, 7.86, 6.15], [9.09, 4.7, 8.53], [8.76, 9.32, 4.63], [8.29, 6.55, 6.04], [8.76, 2.11, 7.71], [9.88, 8.3, 0.77], [6.58, 1.34, 5.32], [6.88, 7.96, 0.33], [2.03, 7.13, 7.71], [10.69, 0.24, 10.05], [10.72, 2.88, 9.64], [9.75, 1.26, 4.62], [4.02, 5.09, 8.28], [1.04, 3.82, 3.43], [5.64, 10.23, 0.02], [4.78, 1.84, 7.75], [4.96, 3.03, 3.82], [4.33, 8.02, 9.66], [1.55, 8.33, 9.84], [3.96, 0.36, 5.74], [6.99, 4.03, 6.08], [1.63, 10.05, 7.15], [1.43, 6.16, 5.37], [6.19, 5.86, 3.72], [2.72, 2.67, 8.98], [8.01, 2.4, 3.12], [1.08, 9.96, 4.71], [1.02, 4.8, 7.95], [2.84, 0.25, 9.27], [2.71, 8.22, 4.0], [5.24, 7.68, 5.1], [0.74, 1.72, 7.09], [2.94, 5.31, 2.63], [3.87, 5.2, 5.14], [8.09, 10.18, 2.2], [2.19, 3.2, 0.69], [7.58, 7.72, 2.74], [2.66, 3.21, 6.06], [6.18, 0.85, 2.47], [8.0, 5.51, 0.33], [8.78, 4.76, 3.9]], "Zr": [[6.71, 2.25, 7.26], [3.79, 4.25, 10.05], [2.19, 10.16, 2.93], [2.84, 1.46, 7.17]]}}, "density": {"method": "The volume that VASP's r²SCAN+rVV10 gave after the learned potential's quench.", "known_error": "It was 4% from the measured density (root mean square) in 45 oxide glasses and dense films.", "g_per_cm3": 8.92}, "thermal_conductivity": {"method": "Calculated by the harmonic theory of Allen and Feldman, in r²SCAN+rVV10 without spin, by our plane-wave PAW DFT code. That relaxed the cell's atoms again at its volume, to 0.003 eV/Å, and found its force constants by perturbation theory, at 500 eV and Γ. They were interpolated to 4×4×4 wavevectors, with the long-ranged forces of the Born charges. A mode's diffusivity sums its couplings to the others by the heat flux, and we gave that sum's delta function a Gaussian's standard deviation of 1.1 meV, which is four spacings of the lower half of the modes. The modes have Bose–Einstein statistics, and the structure is frozen at every temperature. Anharmonicity, the long free paths of sound waves, any electrons' heat and a film's interfaces are left out.", "known_error": "It usually reads low, and it failed its check on films. For about 55 bulk oxide glasses at room temperature, it gave a median 0.8 of the measured value, and 0.65 to 1.1 for eight in ten. About a quarter of those were measured as diffusivities, which we multiplied by our own heat capacities. For 19 oxide and nitride films the median was 0.8 too, but that range was 0.5 to 1.6, and it predicted the changes between one laboratory's films no better than assuming none. In–Zn and In–Ga–Zn oxides read 0.45 to 0.75, and no oxide of Hf or Zr could be checked. Other temperatures are nearly unchecked, and the cold values can be much lower still, as Si₃N₄'s was at 100 K.", "at_300_k_w_per_m_k": 0.871, "along_x_y_and_z_at_300_k_w_per_m_k": [0.915, 0.856, 0.843], "by_temperature_w_per_m_k": {"100 K": 0.434, "150 K": 0.594, "200 K": 0.716, "250 K": 0.806, "300 K": 0.871, "400 K": 0.954, "500 K": 1.0, "600 K": 1.03}}, "dielectric_response": {"method": "Perturbation theory in r²SCAN+rVV10 by our DFT code, on a shifted 2×2×2 mesh, with the ions' part from the harmonic modes at Γ. One soft mode can dominate that part in a cell.", "known_error": "These weren't themselves checked against measurements. In 356 oxide cells both constants were a median 2% above those of a method in VASP, whose static constant erred by about 25% against measured oxides. That one was 1.6 to 1.8 times too high for five of nine films with much La or Zr, and only 0.4 to 0.6 of the four highest measured constants, those of Nb₂O₅, SrTa₂O₆, LaLuO₃ and a bismuth borate.", "electronic_dielectric_constant": 4.56, "static_dielectric_constant": 21.2, "mean_born_charges_e": {"Hf": 4.98, "N": -3.14, "O": -2.55, "Zr": 5.34}}, "notes_on_the_results": {"remarks": ["1 of the 6 melts showed Bragg peaks at first, and ended amorphous only when cooled again, faster."]}, "run_times": ["r²SCAN+rVV10 relaxation, perturbation theory with a field and Allen–Feldman sums in our DFT code (100 atoms): 821 s on 16 vCPUs (AMD EPYC)."]}